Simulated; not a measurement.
{"formula": "C12H8I4N2O2Ru", "space_group": "P-1", "property": "orbital make-up of the electronic states", "method": {"name": "r²SCAN+rVV10, with Löwdin's projections of the states", "program": "our DFT code", "known_error": "In our tests on 61 crystals, our DFT code and VASP agreed within 0.05 eV on a centre and 1 point on a share nine times in ten, but another choice of orbitals often changes a share by 10 to 60% of itself, and typically moves a centre by 0.1 eV, or by 0.3 for an early metal's d and 0.7 for a metal's p."}, "notes": ["Our DFT code projects the states on free atoms' orbitals, made orthogonal by Löwdin's method, and our own script averages over energy, so counts and shares are approximate.", "A shell's centre is the mean energy of the middle 80% of its filled states, over all its element's atoms, and its marks are the means around their 10% and 90% points. Its count includes its share of the bonds, so a formally empty shell has one too.", "What a shell has below the lowest energy that is counted, as in the 2s bands of N, O and F, is left out, so its count can be short.", "Energies are from the valence-band top, and states are counted down to −12 eV. A shell may have gaps between its marks, so its centre is a mean and needn't be a level. Weight in a distant band can pull a mark far out, and the centre too.", "The shares of the highest filled and the lowest empty state are means over any states that are degenerate with them. Those within 0.3 eV can differ, since a flatter band nearby can outweigh that state.", "The rest of the states lies in shells that aren't named, such as most elements' outer s, or in no orbital, as between the atoms. Most metals' empty p shells aren't projected on, so their neighbours' counts and shares take in part of that weight.", "These states are calculated without spin–orbit coupling, which would split I 5p.", "The remaining notes are on the crystal's structure and ground state.", "With spin–orbit coupling a gap in r²SCAN+rVV10 is usually too narrow, so it needn't be nearer the real one than the gap without."], "caution": "The crystal's structure or ground state is in some doubt; see the notes after the results.", "structure": {"cell": {"a": 9.256, "b": 10.317, "c": 10.435, "alpha": 112.42, "beta": 93.79, "gamma": 90.33}, "sites": [["N", "2i", 0.1205, 0.3424, 0.1342], ["N", "2i", 0.3156, 0.2198, 0.9574], ["H", "2i", 0.0655, 0.4287, 0.3373], ["H", "2i", 0.0697, 0.2416, 0.7144], ["H", "2i", 0.0954, 0.6974, 0.1522], ["H", "2i", 0.1877, 0.5254, 0.723], ["H", "2i", 0.2697, 0.5921, 0.9742], ["H", "2i", 0.266, 0.1352, 0.5637], ["H", "2i", 0.4796, 0.8596, 0.0757], ["H", "2i", 0.4981, 0.0808, 0.6719], ["Ru", "2i", 0.3312, 0.2808, 0.1767], ["C", "2i", 0.0262, 0.402, 0.2302], ["C", "2i", 0.062, 0.6688, 0.0431], ["C", "2i", 0.0784, 0.3086, -0.002], ["C", "2i", 0.1148, 0.5724, 0.8042], ["C", "2i", 0.1598, 0.6098, 0.9433], ["C", "2i", 0.1705, 0.2187, 0.7589], ["C", "2i", 0.1894, 0.2475, 0.9007], ["C", "2i", 0.281, 0.1587, 0.6742], ["C", "2i", 0.3248, 0.3439, 0.3694], ["C", "2i", 0.4084, 0.1282, 0.733], ["C", "2i", 0.4216, 0.1612, 0.875], ["C", "2i", 0.4824, 0.7825, 0.8084], ["O", "2i", 0.3177, 0.3836, 0.4872], ["O", "2i", 0.3675, 0.8218, 0.8035], ["I", "2i", 0.0227, 0.8623, 0.6294], ["I", "2i", 0.2126, 0.0253, 0.1387], ["I", "2i", 0.233, 0.7396, 0.4397], ["I", "2i", 0.447, 0.5307, 0.1982]], "relaxed_in": "r²SCAN+rVV10", "starting_structure": "a measured one from the Crystallography Open Database"}, "values": {"filled_shells": {"N 2p": {"electrons_per_atom": 3.4, "centre_eV": -5.55, "lower_mark_eV": -9.8, "upper_mark_eV": -2.8}, "H 1s": {"electrons_per_atom": 0.7, "centre_eV": -6.51, "lower_mark_eV": -9.9, "upper_mark_eV": -4.0}, "Ru 4d": {"electrons_per_atom": 6.9, "centre_eV": -2.94, "lower_mark_eV": -7.6, "upper_mark_eV": -0.7}, "C 2p": {"electrons_per_atom": 2.5, "centre_eV": -5.73, "lower_mark_eV": -9.3, "upper_mark_eV": -2.3}, "O 2p": {"electrons_per_atom": 4.4, "centre_eV": -6.77, "lower_mark_eV": -9.4, "upper_mark_eV": -3.7}, "I 5p": {"electrons_per_atom": 5.2, "centre_eV": -1.64, "lower_mark_eV": -3.8, "upper_mark_eV": -0.4}}, "shares_within_0.3_eV_of_the_valence_band_top_percent": {"I 5p": 78, "Ru 4d": 17, "C 2p": 2, "O 2p": 1, "the rest": 2}, "shares_within_0.3_eV_of_the_conduction_band_bottom_percent": {"I 5p": 52, "C 2p": 31, "N 2p": 10, "Ru 4d": 1, "O 2p": 1, "the rest": 5}, "shares_of_the_highest_filled_state_percent": {"I 5p": 76, "Ru 4d": 19, "C 2p": 1, "O 2p": 1, "the rest": 2}, "shares_of_the_lowest_empty_state_percent": {"C 2p": 67, "N 2p": 23, "I 5p": 4, "O 2p": 1, "Ru 4d": 1, "the rest": 4}}, "ground_state": {"method": "r²SCAN+rVV10", "program": "our DFT code", "energy_above_hull_meV_per_atom": 183, "magnetic_order": "none"}, "notes_on_the_results": {"notes": ["The remaining notes are on the crystal's structure and ground state.", "The ground state's band edges weren't searched for again with spin–orbit coupling, so its gap with that may be too wide.", "In our tests on crystals of molecules, so narrow a gap in r²SCAN+rVV10 was typically 25 to 40% narrower than HSE06's."]}, "run_times": {"this_property": ["Our DFT code, r²SCAN+rVV10 single point with density of states (58 atoms, 3×3×3 k-mesh, 6×6×6 k-mesh for the density of states): 4.8 min on 16 vCPUs (Intel Xeon)."]}}